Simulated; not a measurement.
{"formula": "Li2PbCeSe4", "space_group": "P2/m", "property": "spin–orbit splittings at the band edges", "method": {"name": "r²SCAN with spin–orbit coupling", "program": "dft", "known_error": "In our tests on 11 semiconductors with no atom heavier than tellurium, r²SCAN's split-off energies were typically 5% under the measured ones (in Carrier and Wei, arXiv:cond-mat/0403409), while its gaps are usually too narrow, and its spin splittings have had only one test against measurement (Sakano et al., arXiv:1205.3005)."}, "notes": ["The bands, and so the gap, were made self-consistent with spin–orbit coupling, with no atom moved.", "The crystal has an inversion, which with time reversal keeps every level twofold, so no band's spins are split.", "Coordinates of k are in the reciprocal axes of the conventional cell.", "The remaining notes are on the crystal's structure and ground state.", "r²SCAN leaves the 4f electron of trivalent Ce at the Fermi level, which can make an insulator a metal. A partly filled 4f shell has several states in r²SCAN, and a calculation can end in one that is up to 0.1 eV per atom above the lowest.", "The ground state's two gaps alone don't show whether spin–orbit coupling has inverted the bands.", "Without spin–orbit coupling, the gap in r²SCAN of a compound of Pb, Bi or Po can be far wider than the real one, as it is in PbTe and Bi₂Te₃.", "With spin–orbit coupling a gap in r²SCAN is usually too narrow, unless the bands are inverted, so it needn't be nearer the real one than the gap without."], "caution": "Some of these results are doubtful; see the notes after them.", "values": {"r²SCAN_gap_without_the_coupling_eV": 0.27, "r²SCAN_gap_with_the_coupling_eV": 0.15, "valence_top_at": "near k = (0.01, 0.11, −0.5)", "conduction_bottom_at": "zone-boundary point k = (0.5, 0.5, −0.5)", "valence_spin_splitting_meV": 0, "valence_spin_splitting_coefficient_α_eV_Å": 0, "conduction_spin_splitting_meV": 0, "conduction_spin_splitting_coefficient_α_eV_Å": 0}, "structure": {"cell": {"a": 6.895, "b": 4.188, "c": 7.345, "beta": 110.41}, "sites": [["Li", "1a", 0, 0, 0], ["Li", "1f", 0, 0.5, 0.5], ["Pb", "1e", 0.5, 0.5, 0], ["Ce", "1g", 0.5, 0, 0.5], ["Se", "2m", 0.2414, 0, 0.7249], ["Se", "2n", 0.2437, 0.5, 0.2601]], "relaxed_in": "r²SCAN", "starting_structure": "a calculated one from the Alexandria database"}, "ground_state": {"method": "r²SCAN", "program": "dft", "energy_above_hull_meV_per_atom": 50, "magnetic_order": "none"}, "notes_on_the_results": {"notes": ["In so narrow a gap the coupling may have inverted the bands, which this calculation doesn't check.", "Without the coupling, neither edge is a threefold level that lies clear of the other bands, so no split-off energy is given.", "The remaining notes are on the crystal's structure and ground state.", "Its Ce comes out tetravalent, with no moment, which is doubtful in a compound without N, O, F or Cl: in our tests Ce was trivalent in all 30 such compounds that had a gap and a measured structure, though most of their formulas ask for that. So the real crystal, if it exists, may have moments on Ce, and then a narrower gap or none, whatever the method's usual error."]}, "run_times": {"this_property": ["r²SCAN+SOC single point with band energies (8 atoms, 80 k-points, with a search for the band edges over many further k-points): 22 s on 16 vCPUs (Intel Xeon)."]}}